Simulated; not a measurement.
{"formula": "SrZrO3", "space_group": "Pnma", "property": "band gap", "method": {"name": "HSE06, without phonons or spin–orbit coupling, but for the values that name the coupling", "program": "dft"}, "notes": ["Coordinates of k are in the reciprocal axes of the conventional cell."], "values": {"band_gap_eV": 5.31, "gap_type": "indirect", "valence_top_at": "zone-boundary point k = (0.5, 0, 0.5)", "conduction_bottom_at": "Γ", "least_direct_gap_eV": 5.35, "least_direct_gap_at": "Γ", "band_gap_with_spin_orbit_eV": 5.31}, "structure": {"cell": {"a": 5.84, "b": 8.209, "c": 5.793}, "sites": [["Sr", "4c", 0.0306, 0.25, 0.4933], ["Zr", "4a", 0, 0, 0], ["O", "4c", 0.4812, 0.25, 0.5745], ["O", "8d", 0.2145, 0.5393, 0.7143]], "relaxed_in": "r²SCAN", "starting_structure": "a measured one from the Crystallography Open Database"}, "ground_state": {"method": "r²SCAN", "program": "dft", "energy_above_hull_meV_per_atom": 0, "band_gap_eV": 4.28, "magnetic_order": "none"}, "notes_on_the_results": {"notes": ["Spin–orbit coupling doesn't change the gap in r²SCAN on this structure, and so is taken not to change HSE06's."], "on_the_method": {"known_error": "In our tests on crystals other than halides to which it gave 4 to 6 eV, HSE06 missed 14 measured band gaps by 0.4 eV on average, nearly always too narrow, and 28 edges of absorption by as much, either way."}}, "run_times": {"this_property": ["HSE06 single point with band energies (20 atoms, 24 k-points, bands at 4 k-points): 88 s on 16 vCPUs (Intel Xeon).", "r²SCAN+SOC single point with band energies (20 atoms, 36 k-points, with a search for the band edges): 4.8 min on 16 vCPUs (AMD EPYC).", "Together these used 1.7 vCPU-hours.", "Of these, the runs added for a study of the band edges with spin–orbit coupling used 77 vCPU-minutes."]}}